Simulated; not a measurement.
{"formula": "Sr3Au2Sn7", "space_group": "P2/m", "property": "relaxed structure and formation energy", "method": {"name": "r²SCAN", "program": "dft", "known_error": "On alloys and other crystals with few anions or none in our tests, it missed measured formation enthalpies by 0.05 eV per atom and volumes by 1.5% on average. Its competing phases and elements may have used any of our builds. Put on one zero, their energies agreed within 0.13 meV per atom in nine of ten, but about one magnetic run in fifty ended in another state."}, "notes": ["A learned potential took the relaxation's first steps, and DFT finished it. No distortion of lower symmetry was looked for, except any that an order of spins or orbitals brings, so the crystal may be unstable against one.", "The values with spin–orbit coupling rest on a further run, with no atom moved. All the others leave it out.", "The hull is built from a list of measured and predicted phases of these elements, in the same method. Most of those were relaxed by a learned potential and then loosely by DFT, which in a few left the potential's cell as it was.", "In our tests the cohesive energies of 22 transition metals missed by 0.4 eV per atom on average, and a compound carries its elements' errors in proportion.", "The states at the Fermi level are averaged over about 0.1 eV.", "A label such as Sr1 counts that element's sites, in the structure's order.", "The formation energy is relative to fcc Sr (ferromagnetic in r²SCAN, unlike the real metal; the moments lower that metal by about 8 meV per Sr atom), fcc Au and grey Sn.", "r²SCAN puts grey tin, the reference for Sn, about 0.1 eV per atom too far below white tin, the metal (against the real difference in Mehl et al., arXiv:2010.07168). So a metal's formation energy can be about 0.1 eV too high for each Sn atom, as our fit to measured intermetallics also finds, with a wide scatter. That changes its energy above the hull only where elemental Sn is a competing phase."], "values": {"formation_energy_eV_per_atom": -0.5, "energy_above_hull_meV_per_atom": 59, "cohesive_energy_eV_per_atom": 3.42, "band_gap_eV": 0.0, "states_at_fermi_level_per_eV_per_atom": 0.32, "unenhanced_sommerfeld_coefficient_mJ_per_K2_per_mol_of_atoms": 0.76, "density_g_per_cm3": 7.32, "volume_Å3_per_atom": 28.14, "magnetic_order": "none", "formation_energy_with_spin_orbit_eV_per_atom": -0.505, "band_gap_with_spin_orbit_eV": 0.0, "states_at_fermi_level_with_spin_orbit_per_eV_per_atom": 0.32, "dimensions_of_bonding": 3, "is_polar": false, "nearest_neighbours_Å": {"Au–Sn": 2.67, "Sr–Sn": 3.39}, "neighbours": {"Sr1": "12 Sn (4 at 3.39, 4 at 3.43 and 4 at 3.44 Å)", "Sr2": "10 Sn at 3.62 to 3.72 Å and 4 Au at 3.66 Å", "Au": "5 Sn (1 at 2.67, 2 at 2.80 and 2 at 2.81 Å) and 4 Sr at 3.66 Å", "Sn1": "4 Sr at 3.39 Å and 8 Sn (4 at 3.43 and 4 at 3.44 Å) [cuboctahedron]", "Sn2": "1 Au at 2.67 Å, 2 Sn at 2.84 and 2.85 Å and 6 Sr (4 at 3.62 and 2 at 3.70 Å)", "Sn3 and Sn4": "2 Au at 2.80 to 2.81 Å (117° apart), 6 Sn at 3.38 to 3.44 Å and 4 Sr at 3.43 to 3.72 Å [distorted cuboctahedron]"}, "lowest_mixture_of_other_formulas": [{"formula": "SrAuSn", "space_group": "Pnma", "share_of_atoms": 0.5, "formation_energy_eV_per_atom": -0.815, "structure_is_from": "the Materials Project"}, {"formula": "SrSn2", "space_group": "P6_3mc", "share_of_atoms": 0.25, "formation_energy_eV_per_atom": -0.604, "structure_is_by_analogy": true}, {"formula": "Sn", "share_of_atoms": 0.25}], "energy_above_that_mixture_meV_per_atom": 59}, "structure": {"cell": {"a": 4.787, "b": 4.789, "c": 14.918, "beta": 99.21}, "sites": [["Sr", "1a", 0, 0, 0], ["Sr", "2n", 0.3196, 0.5, 0.6394], ["Au", "2m", 0.1341, 0, 0.2667], ["Sn", "1e", 0.5, 0.5, 0], ["Sn", "2m", 0.2241, 0, 0.4478], ["Sn", "2m", 0.4158, 0, 0.8322], ["Sn", "2n", 0.0834, 0.5, 0.167]], "relaxed_in": "r²SCAN", "before_relaxation": {"source": "a calculated one from the Alexandria database", "space_group": "P2/m", "cell": {"a": 4.811, "b": 4.803, "c": 15.126, "beta": 99.1}, "sites": [["Sr", "1a", 0, 0, 0], ["Sr", "2n", 0.3206, 0.5, 0.6402], ["Au", "2m", 0.1367, 0, 0.269], ["Sn", "1e", 0.5, 0.5, 0], ["Sn", "2m", 0.2247, 0, 0.449], ["Sn", "2m", 0.4153, 0, 0.8325], ["Sn", "2n", 0.0769, 0.5, 0.1667]]}}, "notes_on_the_results": {"notes": ["The crystal's structure is within 0.1 Å of space group Cmmm.", "No moments survive from a start with parallel spins."]}, "run_times": {"relaxation_and_ground_state": ["The learned potential PET-MAD, first guess at the structure, which DFT may not use (12 atoms): 11 s on 4 vCPUs (AMD EPYC).", "r²SCAN single point, 2 runs (12 atoms): 17 s (32 k-points, spin-polarised) and 20 s (96 k-points, light settings) on 4 vCPUs (AMD EPYC).", "r²SCAN single point (12 atoms, 96 k-points, spin-polarised, light settings): 10 s on 16 vCPUs (AMD EPYC).", "r²SCAN relaxation, 2 runs (12 atoms): 25 s (270 k-points, 4 steps) and 26 s (120 k-points, 8 steps) on 16 vCPUs (AMD EPYC).", "r²SCAN single point with band energies (12 atoms, 140 k-points, bands at 215 k-points): 26 s on 16 vCPUs (AMD EPYC).", "r²SCAN single point with density of states (12 atoms, 60 k-points, 480-point k-mesh for the density of states): 19 s on 16 vCPUs (AMD EPYC).", "r²SCAN+SOC single point with density of states (12 atoms, 60 k-points, 480-point k-mesh for the density of states): 60 s on 16 vCPUs (AMD EPYC).", "Together these used 47 vCPU-minutes."]}}